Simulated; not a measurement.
{"formula": "Be", "space_group": "P6_3/mmc", "property": "Seebeck coefficient against doping and temperature", "of": {"carriers": "electrons"}, "method": {"name": "Boltzmann equation at a constant relaxation time, on r²SCAN's bands with spin–orbit coupling", "program": "The DFT code and BoltzTraP2 26.3.1", "known_error": "In our tests on six undoped semimetals at 300 K, it had the wrong sign in four, and missed the measured coefficients by 9 to 177 μV/K. In later tests with the DFT code on ScAs and WSi₂, whose bands overlap by over 1 eV, it had the right signs, and missed their small coefficients by up to 7 μV/K. Our only test on a doped crystal whose bands overlap by over 0.1 eV in r²SCAN was Cu₃SbSe₄, which is really a semiconductor, and there it missed measured coefficients by up to 340 μV/K."}, "notes": ["Each mass is that of one parabolic band with as many electrons and the same conductivity or Seebeck coefficient. Those are of the electrons alone, and count the undoped crystal's own among them. The Seebeck mass is null where no such band was found.", "The values without an axis are for grains of all orientations side by side.", "While one sign of carrier conducts, the coefficient depends on how the relaxation time changes with energy, and not on its length. The second set of values has scattering in proportion to the density of states, which in doped crystals missed measurements by more, nearly always falling short, and sometimes had the wrong sign. Among undoped semimetals it had the measured sign in CoSi, NbP, NbAs, TaAs and ScAs, but on r²SCAN's bands not in Fe₂VAl.", "Doping only moves the Fermi level in the static crystal's bands, which is crude at 10²¹ per cm³. Phonon drag and polarons are left out, and whether the crystal can be so doped or so heated isn't calculated."], "caution": "Some of these results are doubtful; see the notes after them.", "values": {"seebeck_coefficient_microvolt_per_K": null}, "structure": {"cell": {"a": 2.261, "c": 3.571}, "sites": [["Be", "2c", "1/3", "2/3", 0.25]], "relaxed_in": "r²SCAN", "starting_structure": "a measured one from the Crystallography Open Database"}, "ground_state": {"method": "r²SCAN", "program": "dft", "energy_above_hull_meV_per_atom": 0, "magnetic_order": "none"}, "notes_on_the_results": {"notes": ["The interpolation puts a band edge 191 meV beyond every calculated level, which is more than our check allows. So the figures are only a guide, and aren't counted as this crystal's values.", "The undoped crystal's own electrons and holes change the coefficient by 10 μV/K or more up to 10²¹ per cm³ at 300 K, up to 10²¹ at 600 K and up to 10²¹ at 900 K, and the second set's often at heavier doping and lower temperature too. Those values, of which some even have their sign reversed, hang on the overlap, and on giving electrons and holes the same relaxation time. r²SCAN can close a real gap.", "The bands have an overlap of 2.17 eV, against an overlap of 2.25 eV without spin–orbit coupling. A narrow gap or an overlap can change much with the method, and these results with it.", "Within 0.3 eV of their bottom, the conduction bands have minima at a point near k = (0.33, 0.33, 0.25) (4 valleys). Here k is in the reciprocal axes of the conventional cell. Valleys with a barrier of under 15 meV between them count as one.", "BoltzTraP2 interpolated the bands from 685 k-points that symmetry leaves distinct, and misses further points in and around the overlap by about 4 meV.", "If the real crystal has a gap, even HSE06 may leave it too narrow or closed, since the structure was relaxed without one, which can move the bonds that set it.", "The undoped values hang on the overlap, and the coefficient above all on the assumption that electrons and holes have the same relaxation time.", "The highest power factor is sought among the dopings of 10¹⁷ to 10²¹ per cm³ that give the coefficient the carriers' own sign, and leave the Fermi level within 0.5 eV of the overlap. At 600 and 900 K there is no such doping. At 300 K its coefficient is under 100 μV/K in size, so the carriers' own conduction of heat would leave a poor thermoelectric.", "The remaining notes are on the crystal's structure and ground state.", "Learned potentials relaxed some other structures of this formula and put them higher, and DFT didn't calculate them, so one may still be lower."]}, "run_times": {"this_property": ["r²SCAN+SOC single point with band energies, 3 runs (2 atoms, 3,888 k-points): from 7 s (bands at 180 k-points) to 8 s (bands at 252 k-points) on 4 vCPUs (AMD EPYC), summing to 22 s.", "BoltzTraP2, band interpolation and Boltzmann transport (2 atoms, 4 bands, 685 irreducible k-points): 37 s on 4 vCPUs (AMD EPYC).", "BoltzTraP2, band interpolation and search for valleys (2 atoms, 4 bands, 685 irreducible k-points): 32 s on 4 vCPUs (AMD EPYC).", "Together these used 6.1 vCPU-minutes."]}}